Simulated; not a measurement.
{"title": "HF breaking the Si–O back bond of (*O)₃Si(OSi(CH₃)₃), with a second HF as the proton's relay, on amorphous SiO₂ with 2.1 OSiMe₃ and 2.1 OH per nm², at site 1", "sort": "cleavage of a back bond", "process": "chemical etching, by neutral molecules or atoms in a vacuum, with no ions, light or solvent", "equation": "(*O)₃Si(OSi(CH₃)₃) + HF(g) + HF(g) → (*O)₂SiF(OSi(CH₃)₃) + *OH + HF(g)", "notation": "A star marks an atom that is bound to the rest of the solid, a dot a dangling bond, and (g) one molecule or atom in the gas.", "surface": "amorphous SiO₂ with 2.1 OSiMe₃ and 2.1 OH per nm². The values are those of this slab's site 1 alone, and a glass's other sites can differ widely, even with the same formula.", "molecules": ["HF, hydrogen fluoride"], "series": [{"series": "A molecule breaks one of a surface atom's bonds (the etchant: HF; the surface: amorphous SiO₂ with 2.1 OSiMe₃ and 2.1 OH per nm²; the site: 1; the bond: to *O (a back bond); the atom's end groups: (OSi(CH₃)₃); the atom's bonds to the solid: 3)", "what_changes": "the proton's relay", "here": "HF"}], "method": {"slab": "The slab was cut from a glass that the learned potential PET-MAD-S 1.6 quenched from the melt, and that r²SCAN+rVV10 relaxed to zero stress. Its lower part is held, and the cut bonds there are capped with H or OH. That potential chose which silanols to condense, and annealed the top, and r²SCAN+rVV10 then chose among several forms. SiMe₃ took the place of H in half of the silanols. For this record DFT relaxed all but the 34 held atoms of the slab's 137 (Si₃₂C₉H₃₆O₆₀), in a periodic cell of 12.05 by 12.04 Å at 91° (1.45 nm²) that is 27.5 Å high. The cell's sides and the held atoms' places were set beforehand, with our DFT code, another plane-wave PAW code.", "dft": "Plane-wave PAW DFT in VASP 6.6.1, with a cutoff of 500 eV, the Γ point alone, Gaussian smearing of 0.01 eV and a dipole correction. Each gas is one molecule in a box, at the same cutoff. The PAW datasets are VASP's C_GW_new, F_GW_new, H_GW, O_GW_new and Si, whose projectors are applied in real space on slabs. Structures were converged on r²SCAN+rVV10's own forces, to 0.03 eV/Å unless a doubt says otherwise, by our optimiser, in which a learned potential only chooses the next point. Each energy is then a single point from a fresh start, with its total moment held at a whole number. Where a closed shell on a slab had orbitals that polarise easily, or a narrow gap, a start with opposed moments was tried too, and a triplet if that won, if the gap was narrow or, in r²SCAN+rVV10, if one atom had filled and empty levels close together. A molecule with a small gap was tried at other total moments. Other methods began from r²SCAN+rVV10's moments, and on a slab kept an open shell's total. The lowest state is given, and that search can miss a lower one. The values in HSE06-D3(BJ), rev-vdW-DF2 and RPBE are such single points on r²SCAN+rVV10's structures, and not those methods' own minima or saddles. RPBE has no dispersion term, so can put a state that dispersion binds, as it does a large adsorbed molecule, far too high. Short launches in RPBE start each run, seed its spins, and print the charges of r²SCAN+rVV10's orbitals, which they then hold still. Their energies and forces, of which VASP can warn, aren't used. HSE06's exact exchange is on VASP's coarser grid (PRECFOCK = Fast), which by an estimate puts about 1% of such cases off by 0.02 to 0.05 eV, or over 10% of a small value.", "search": "Paths were searched with the potential PET-MAD (PET-MAD-S 1.6, learned from r²SCAN without spin), with D3(BJ) added. From 3 choices of reacting atoms it relaxed 223 poses with the bonds half made, tried to climb from 34 of them to saddles, and drove the bonds from 16 other starts, and found 38 paths, repeats included. 4 of the lowest paths were then tried in DFT. The record gives one that runs downhill from the gas if there is one, and otherwise the lowest, preferring those without side reactions. Each saddle has a negative curvature in DFT, and was followed down on both sides. A lower path, or another reaction altogether, may exist. Any barrier between the gas and the path's start wasn't searched for in DFT. Beside those counts, a second search from 40 new starts, with another learned potential, offered DFT one further path. The lowest product was also sought by a second search, from new starts. Adsorbed forms were then sought again, by 236 relaxations on PET-MAD, this time also keeping those in which a proton passes to a base. DFT relaxed none of the new forms.", "clusters": "A value “on a cluster” is the slab's in HSE06-D3(BJ), plus the named method's less HSE06-D3(BJ)'s on H8F2O4Si2, which is cut from each structure around the reacting atoms, with H on its 6 cut bonds. A gas is its own cluster. Those runs are PySCF's, all-electron and scalar-relativistic (X2C), with density fitting and no counterpoise correction. The functionals are in x2c-TZVPPall with added diffuse functions, and the VV10 and rVV10 terms are evaluated on densities that were converged without them. CCSD(T) is on restricted Hartree–Fock orbitals in x2c-TZVPPall, with a frozen core, and without the empty natural orbitals that MP2 and HSE06 hardly fill. MP2 adds those orbitals and the step to x2c-QZVPPall with diffuse functions, without extrapolating. Whatever the cluster leaves out, such as most of a molecule's binding by dispersion, stays the hybrid's. As a test of the cut, the change from r²SCAN+rVV10 to HSE06-D3(BJ) in the barrier differs by 0.01 eV between cluster and slab, or 1% of that value. In six steps of deposition, ωB97M-V's values on a cluster lay a mean 0.07 eV (6%) from its values on the whole slab in our DFT code, mostly binding more, and 0.19 eV (25%) for one adsorption.", "zero_point_terms": "They are harmonic, from the vibrations of 10 atoms at and around the reacting bonds, with all the others held. DFT's are from central differences of 0.03 Å, which soften the turning of an X–H, so that a free H₂'s or HF's reads up to about 200i cm⁻¹. "}, "known_errors": ["Where 17 saddles from the same search were set against experiments, mostly for small molecules on silicon and metals, r²SCAN+rVV10's energy from the gas was off by 0.38 eV on average (70% of their mean size), and too low in 16. Against seven measured activation energies of eliminations from silanes, halodisilanes and germanes in the gas, r²SCAN+rVV10 with zero-point terms was off by 0.18 eV on average (8%), and missed our mark on the changes between like reactions (0.28 eV off, or about 100% of their mean size). On those molecules ωB97M-V (7%) and CCSD(T) (5%) met our marks. The highest step of one atom's removal didn't predict the measured activation energies of eight whole etches of Si and SiO₂, and missed our mark. Three of those, all by halogens or their atoms, had a stage for which no path to a stable product was found, and the other five were off by 0.8 eV on average (about 80%). These checks, and any counts of repeated searches, are from calculations in our DFT code, another code. The quickest 26 of 28 steps that were searched afresh in both codes had the same sort of outcome, though in one a search found only a part of the path. Their r²SCAN+rVV10 barriers and other energies differed by a mean 0.018 eV (under 2%), and by at most 0.05 eV but for two reaction energies (0.13 and 0.28 eV), whose searches probably found different products. The other 2 weren't compared.", "In a random 44 steps with a whole barrier, a harder search from another seed moved that by a mean 0.04 eV (3%), and lowered no highest saddle by over 0.05 eV, but in two it found only a barrier 0.3 or 0.5 eV (5 or 48%) higher. Of eight with a partial or stray path, it lowered one by 1.05 eV (75% of those barriers' mean). Of 11 with no barrier, it gave a saddle in one. ", "Energies are electronic ones, extrapolated to no smearing, with no zero-point, thermal or entropy terms and no spin–orbit coupling. They hold for this slab and coverage, and the slab's size wasn't varied for this case.", "A lower adsorbed form may still lie nearby. "], "doubts": ["This is one patch of 1.5 nm² of one glass, whose sites differ from each other and from other patches'. It has strained small rings, and hollows about 5 Å deep."], "reacting_bonds": {"mechanism_searched": "The reacting Si atom gains F, and the O atom from which it parts gains H. The proton goes by way of a second HF, which takes it and gives up one of its own.", "site_and_mechanism": "by a relay", "bonds_to_form": ["Si79–F138", "F140–H139", "O80–H141"], "bonds_to_break": ["F138–H139", "F140–H141", "Si79–O80"]}, "outcome": "One saddle was found on the path.", "values": [{"quantity": "barrier", "definition": "The energy of the saddle less that of the adsorbed complex. The path itself starts 0.14 eV above the latter, and no barrier between those two was calculated.", "eV": {"r²SCAN+rVV10": 0.82, "CCSD(T) on a cluster": 1.18, "HSE06-D3(BJ)": 1.01, "rev-vdW-DF2": 0.83, "RPBE": 1.4, "ωB97M-V on a cluster": 1.02}, "agreement": "The slab's 3 methods with dispersion span 0.19 eV, or 23% of r²SCAN+rVV10's value.", "zero_point_term_to_add_eV": {"r²SCAN+rVV10": -0.09}}, {"quantity": "saddle's energy from the gas", "definition": "The energy of the saddle less that of the reactants apart. It's negative where the saddle lies below the gas's level.", "eV": {"r²SCAN+rVV10": -0.17, "CCSD(T) on a cluster": 0.32, "HSE06-D3(BJ)": 0.1, "rev-vdW-DF2": -0.1, "RPBE": 0.75, "ωB97M-V on a cluster": 0.13}, "agreement": "The slab's 3 methods with dispersion disagree on the sign, and span 0.27 eV, or 159% of r²SCAN+rVV10's value. RPBE, without dispersion, has the opposite sign to r²SCAN+rVV10. CCSD(T) on a cluster has the opposite sign to r²SCAN+rVV10. ωB97M-V on a cluster has the opposite sign to r²SCAN+rVV10.", "zero_point_term_to_add_eV": {"r²SCAN+rVV10": 0.08}}, {"quantity": "reverse barrier", "definition": "The energy of the saddle less that of the path's end.", "eV": {"r²SCAN+rVV10": 1.33, "CCSD(T) on a cluster": 1.56, "HSE06-D3(BJ)": 1.37, "rev-vdW-DF2": 1.17, "RPBE": 1.22, "ωB97M-V on a cluster": 1.43}, "agreement": "The slab's 3 methods with dispersion span 0.20 eV, or 15% of r²SCAN+rVV10's value.", "zero_point_term_to_add_eV": {"r²SCAN+rVV10": -0.11}}, {"quantity": "adsorption energy", "definition": "The energy of the adsorbed complex less that of the reactants apart. It's negative where the gas binds, before it reacts. Only places near the reacting sites were searched.", "eV": {"r²SCAN+rVV10": -0.99, "CCSD(T) on a cluster": -0.87, "HSE06-D3(BJ)": -0.91, "rev-vdW-DF2": -0.93, "RPBE": -0.64, "ωB97M-V on a cluster": -0.89}, "agreement": "The slab's 3 methods with dispersion agree on the sign, and span 0.08 eV, or 8% of r²SCAN+rVV10's value. RPBE, without dispersion, has the same sign as r²SCAN+rVV10.", "zero_point_term_to_add_eV": {"r²SCAN+rVV10": 0.17}}, {"quantity": "reaction energy", "definition": "The energy of the products apart less that of the reactants apart. It's negative where the step releases energy. The surface after was relaxed from this path's end, and may not be in its lowest form.", "eV": {"r²SCAN+rVV10": -0.93, "CCSD(T) on a cluster": -0.76, "HSE06-D3(BJ)": -0.76, "rev-vdW-DF2": -0.75, "RPBE": -0.19, "ωB97M-V on a cluster": -0.78}, "agreement": "The slab's 3 methods with dispersion agree on the sign, and span 0.18 eV, or 19% of r²SCAN+rVV10's value. RPBE, without dispersion, has the same sign as r²SCAN+rVV10.", "zero_point_term_to_add_eV": {"r²SCAN+rVV10": 0.1}}, {"quantity": "reaction energy to the lowest product found", "definition": "The same equation's energy, to the lowest product of a separate search over sites and conformers, which a learned potential proposed and DFT relaxed. No path to that product was calculated. This case's series take this value. Its route or site: by a relay. In it O68 is bonded to H141 and Si62; Si79 is bonded to F138, O96, O70 and O80; F138 is bonded to Si79; H141 is bonded to O68.", "eV": {"r²SCAN+rVV10": -1.46, "HSE06-D3(BJ)": -1.37, "rev-vdW-DF2": -1.33, "RPBE": -1.26}, "agreement": "The slab's 3 methods with dispersion agree on the sign, and span 0.13 eV, or 9% of r²SCAN+rVV10's value. RPBE, without dispersion, has the same sign as r²SCAN+rVV10."}, {"quantity": "reaction energy before anything leaves", "definition": "The energy of the path's end less that of the reactants apart.", "eV": {"r²SCAN+rVV10": -1.5, "CCSD(T) on a cluster": -1.25, "HSE06-D3(BJ)": -1.27, "rev-vdW-DF2": -1.26, "RPBE": -0.47, "ωB97M-V on a cluster": -1.3}, "agreement": "The slab's 3 methods with dispersion agree on the sign, and span 0.24 eV, or 16% of r²SCAN+rVV10's value. RPBE, without dispersion, has the same sign as r²SCAN+rVV10.", "zero_point_term_to_add_eV": {"r²SCAN+rVV10": 0.19}}, {"quantity": "desorption energy of what leaves", "definition": "The energy of the products apart less that of the path's end. It includes the surface's relaxation afterwards, and no barrier to it was searched for. In r²SCAN+rVV10 its surface after the step lies 0.53 eV above the lowest product found, so a better way to the gas may need up to that much less.", "eV": {"r²SCAN+rVV10": 0.57, "CCSD(T) on a cluster": 0.49, "HSE06-D3(BJ)": 0.51, "rev-vdW-DF2": 0.51, "RPBE": 0.28, "ωB97M-V on a cluster": 0.51}, "agreement": "The slab's 3 methods with dispersion agree on the sign, and span 0.06 eV, or 11% of r²SCAN+rVV10's value. RPBE, without dispersion, has the same sign as r²SCAN+rVV10.", "zero_point_term_to_add_eV": {"r²SCAN+rVV10": -0.09}}], "rate_constants": {"about": "log₁₀ of rates in s⁻¹ over one saddle at one site, by harmonic transition-state theory. Each takes its method's energies, and r²SCAN+rVV10's quantum vibrations of the atoms that the zero-point terms cover, with those under 50 cm⁻¹ raised to that. The spread is that of the methods with dispersion. It isn't the whole error, since tunnelling, other paths, anharmonic motion and the other atoms' entropy are left out. None is given where a barrier is too low for the theory, or from a molecule that the method binds by under 3kT. They haven't been checked against measurements, and aren't rates of growth or etching.", "tables": [{"of": "From the adsorbed complex over the saddle. The molecule can desorb instead, so this doesn't rank gases by how readily they react.", "rates": [{"celsius": 25, "log10_per_second": {"r²SCAN+rVV10": -1.1, "CCSD(T) on a cluster": -7.2, "HSE06-D3(BJ)": -4.3, "rev-vdW-DF2": -1.3, "RPBE": -10.8, "ωB97M-V on a cluster": -4.5}, "spread_in_decades": 6.1}, {"celsius": 250, "log10_per_second": {"r²SCAN+rVV10": 4.0, "CCSD(T) on a cluster": 0.6, "HSE06-D3(BJ)": 2.2, "rev-vdW-DF2": 3.9, "RPBE": -1.5, "ωB97M-V on a cluster": 2.1}, "spread_in_decades": 3.4}, {"celsius": 600, "log10_per_second": {"r²SCAN+rVV10": 6.7, "CCSD(T) on a cluster": 4.7, "HSE06-D3(BJ)": 5.7, "rev-vdW-DF2": 6.7, "RPBE": 3.4, "ωB97M-V on a cluster": 5.6}, "spread_in_decades": 2.0}]}, {"of": "Backwards from the path's end over the saddle. The molecule can desorb instead, so this doesn't rank gases by how readily they react.", "rates": [{"celsius": 25, "log10_per_second": {"r²SCAN+rVV10": -8.8, "CCSD(T) on a cluster": -12.8, "HSE06-D3(BJ)": -9.5, "rev-vdW-DF2": -6.1, "RPBE": -7.0, "ωB97M-V on a cluster": -10.5}, "spread_in_decades": 6.7}, {"celsius": 250, "log10_per_second": {"r²SCAN+rVV10": -0.1, "CCSD(T) on a cluster": -2.4, "HSE06-D3(BJ)": -0.5, "rev-vdW-DF2": 1.4, "RPBE": 0.9, "ωB97M-V on a cluster": -1.1}, "spread_in_decades": 3.8}, {"celsius": 600, "log10_per_second": {"r²SCAN+rVV10": 4.4, "CCSD(T) on a cluster": 3.1, "HSE06-D3(BJ)": 4.2, "rev-vdW-DF2": 5.4, "RPBE": null, "ωB97M-V on a cluster": 3.8}, "spread_in_decades": 2.3}]}]}, "notes": ["The search met a form of the surface 0.07 eV below the one that it began from, and energies count from the lower. A state that doesn't share that form may be too high by about as much.", "Where two minima follow each other on the path, the saddle between them wasn't located. They can differ in conformation or in bonding.", "Si79–O80 parted between intermediate 1 and the path's end, along a rough scan that rose by 0.01 eV at most and stayed below the highest saddle."], "states": {"about": "All of these are r²SCAN+rVV10's, unless a key names another method. An atom's number is its place in the cell, and a bonded neighbour is any atom within about 1.3 times the sum of the covalent radii, which at a saddle can be a mere contact. Energies count from the surface before the step, with any arriving gas far away. An imaginary wavenumber is from DFT's curvature along a direction that the optimiser's model gave, so its size is roughly a lower limit. Stiff vibrations are the harmonic ones above 1300 cm⁻¹, of the atoms around the reacting bonds alone. A slab's gap and edges are those of the whole thin slab at its k-points, surface states and underside included, so they aren't the material's own. Where a molecule has no bound empty level, its LUMO is a state of its box. The dipole is the whole cell's, and is positive where its positive end is on top. Bader's charges are from VASP's smooth valence density, in basins that critic2 found, and in tests lay up to 0.23 e from those of our DFT code (about 6% of Si's, and 10% of H's). Bader's charges are left out where their basins were doubtful, and on a slab with covalent bonds between like atoms, where their signs can mislead. Hirshfeld's are on another scale, and are usually several times smaller. ", "in_order": [{"state": "the surface before the step", "is": "a minimum", "lengths_Å": {"Si79–O80": 1.66}, "bonded_neighbours_Å": {"Si79": "O96 1.60, O70 1.60, O68 1.66, O80 1.66", "O80": "Si75 1.63, Si79 1.66"}, "bader_charges_e": {"Si79": 3.24, "O80": -1.62}, "hirshfeld_charges_e": {"Si79": 0.58, "O80": -0.3}, "gap_eV": {"r²SCAN+rVV10": 5.69, "HSE06-D3(BJ)": 6.56}, "band_edges_from_the_vacuum_eV": {"r²SCAN+rVV10": {"highest_filled": -6.96, "lowest_empty": -1.28}, "HSE06-D3(BJ)": {"highest_filled": -7.63, "lowest_empty": -1.07}}, "dipole_e_Å": 0.01, "angles_deg": {"Si79–O80–Si75": 119}}, {"state": "the first arriving gas", "is": "a molecule of HF", "lengths_Å": {"F138–H139": 0.92}, "stiff_vibrations_per_cm": [4055], "bonded_neighbours_Å": {"F138": "H139 0.92", "H139": "F138 0.92"}, "bader_charges_e": {"F138": -0.77, "H139": 0.77}, "hirshfeld_charges_e": {"F138": -0.22, "H139": 0.22}, "homo_lumo_gap_eV": {"r²SCAN+rVV10": 9.72, "HSE06-D3(BJ)": 10.73}}, {"state": "the second arriving gas", "is": "a molecule of HF", "lengths_Å": {"F140–H141": 0.92}, "stiff_vibrations_per_cm": [4055], "bonded_neighbours_Å": {"F140": "H141 0.92", "H141": "F140 0.92"}, "bader_charges_e": {"F140": -0.77, "H141": 0.77}, "hirshfeld_charges_e": {"F140": -0.22, "H141": 0.22}, "homo_lumo_gap_eV": {"r²SCAN+rVV10": 9.72, "HSE06-D3(BJ)": 10.73}}, {"state": "the adsorbed complex", "is": "a minimum off the path, the lowest that was found with the gas whole, which may lie at another site", "energy_eV": -0.99, "lengths_Å": {"F140–H139": 1.59, "F138–H139": 0.95, "F140–H141": 0.98, "H141–O92": 1.5, "F140–O92": 2.48}, "stiff_vibrations_per_cm": [2924, 3521], "bonded_neighbours_Å": {"O92": "H93 0.98, Si72 1.65", "F138": "H139 0.95", "H139": "F138 0.95", "F140": "H141 0.98", "H141": "F140 0.98"}, "hirshfeld_charges_e": {"O92": -0.23, "F138": -0.2, "H139": 0.14, "F140": -0.17, "H141": 0.13}, "gap_eV": {"r²SCAN+rVV10": 5.23, "HSE06-D3(BJ)": 6.12}, "dipole_e_Å": -0.53}, {"state": "the path's start", "is": "a minimum", "energy_eV": -0.85, "lengths_Å": {"Si79–F138": 4.05, "F140–H139": 1.64, "O80–H141": 1.57, "F138–H139": 0.94, "F140–H141": 0.96, "Si79–O80": 1.7}}, {"state": "the saddle", "is": "a saddle", "energy_eV": -0.17, "lengths_Å": {"Si79–F138": 1.97, "F140–H139": 1.14, "O80–H141": 1.11, "F138–H139": 1.14, "F140–H141": 1.26, "Si79–O80": 1.81}, "angles_deg": {"H139–F138–Si79": 116, "O80–Si79–F138": 80, "F138–H139–F140": 160, "H141–F140–H139": 81, "F140–H141–O80": 165, "Si79–O80–H141": 116}, "imaginary_wavenumber_per_cm": 436, "stiff_vibrations_per_cm": [1367, 1742, 2081], "bonded_neighbours_Å": {"Si79": "O96 1.61, O70 1.61, O68 1.70, O80 1.81, F138 1.97", "O80": "H141 1.11, Si75 1.68, Si79 1.81", "F138": "H139 1.14, Si79 1.97", "H139": "F138 1.14, F140 1.14", "F140": "H139 1.14, H141 1.26", "H141": "O80 1.11, F140 1.26"}, "bader_charges_e": {"Si79": 3.25, "O80": -1.57, "F138": -0.81, "H139": 0.74, "F140": -0.76, "H141": 0.71}, "hirshfeld_charges_e": {"Si79": 0.58, "O80": -0.2, "F138": -0.14, "H139": 0.13, "F140": -0.17, "H141": 0.12}, "gap_eV": {"r²SCAN+rVV10": 5.58, "HSE06-D3(BJ)": 6.48}, "dipole_e_Å": -0.12}, {"state": "intermediate 1", "is": "a minimum", "energy_eV": -0.31, "lengths_Å": {"Si79–F138": 1.73, "F140–H139": 0.96, "O80–H141": 0.99, "F138–H139": 1.5, "F140–H141": 1.66, "Si79–O80": 1.97}}, {"state": "the path's end", "is": "a minimum", "energy_eV": -1.5, "lengths_Å": {"Si79–F138": 1.6, "F140–H139": 0.95, "O80–H141": 0.96, "F138–H139": 2.26, "F140–H141": 2.96, "Si79–O80": 3.79}, "stiff_vibrations_per_cm": [3454, 3765], "bonded_neighbours_Å": {"Si79": "O96 1.59, O70 1.61, O68 1.64, F138 1.60", "O80": "H141 0.96, Si75 1.65", "F138": "Si79 1.60", "H139": "F140 0.95", "F140": "H139 0.95", "H141": "O80 0.96"}, "bader_charges_e": {"Si79": 3.25, "O80": -1.44, "F138": -0.86, "H139": 0.85, "F140": -0.9, "H141": 0.66}, "hirshfeld_charges_e": {"Si79": 0.58, "O80": -0.23, "F138": -0.14, "H139": 0.12, "F140": -0.24, "H141": 0.17}, "gap_eV": {"r²SCAN+rVV10": 5.7, "HSE06-D3(BJ)": 6.56}, "dipole_e_Å": -0.12}, {"state": "the surface after the step", "is": "a minimum", "lengths_Å": {"Si79–F138": 1.6, "O80–H141": 0.96, "Si79–O80": 3.81}, "stiff_vibrations_per_cm": [3805], "bonded_neighbours_Å": {"Si79": "O96 1.59, O70 1.61, O68 1.63, F138 1.60", "O80": "H141 0.96, Si75 1.62", "F138": "Si79 1.60", "H141": "O80 0.96"}, "bader_charges_e": {"Si79": 3.25, "O80": -1.44, "F138": -0.86, "H141": 0.65}, "hirshfeld_charges_e": {"Si79": 0.58, "O80": -0.28, "F138": -0.15, "H141": 0.15}, "gap_eV": {"r²SCAN+rVV10": 5.82, "HSE06-D3(BJ)": 6.65}, "band_edges_from_the_vacuum_eV": {"r²SCAN+rVV10": {"highest_filled": -6.88, "lowest_empty": -1.06}, "HSE06-D3(BJ)": {"highest_filled": -7.51, "lowest_empty": -0.86}}, "dipole_e_Å": 0.17}, {"state": "the leaving gas", "is": "a molecule of HF", "lengths_Å": {"F140–H139": 0.92}, "stiff_vibrations_per_cm": [4048], "bonded_neighbours_Å": {"H139": "F140 0.92", "F140": "H139 0.92"}, "bader_charges_e": {"H139": 0.76, "F140": -0.76}, "hirshfeld_charges_e": {"H139": 0.22, "F140": -0.22}, "homo_lumo_gap_eV": {"r²SCAN+rVV10": 9.72, "HSE06-D3(BJ)": 10.72}}]}, "structures": {"about": "Positions in Å of the reacting groups and the atoms that hold them, with the vacuum along +z. The minima and saddles are r²SCAN+rVV10's. The slab is periodic in its plane, so two bonded atoms may be printed a cell apart.", "the path's start": "O68 11.69 6.07 13.22; O70 9.90 6.03 15.13; Si75 13.13 8.43 14.32; Si79 11.46 6.14 14.85; O80 12.12 7.63 15.35; O96 12.28 5.00 15.60; F138 10.33 6.64 18.71; H139 11.09 7.15 18.48; F140 12.39 7.93 17.85; H141 12.26 7.85 16.90", "the saddle": "O68 11.75 6.20 13.37; O70 9.91 5.77 14.98; Si75 13.20 8.43 14.28; Si79 11.50 6.03 15.05; O80 12.24 7.64 15.42; O96 12.53 4.85 15.36; F138 11.16 6.14 16.99; H139 11.72 6.95 17.56; F140 12.37 7.87 17.75; H141 12.36 7.89 16.49", "the path's end": "O68 11.49 5.85 13.09; O70 9.51 5.05 14.75; Si75 13.10 8.53 14.62; Si79 11.05 5.48 14.62; O80 12.86 8.39 16.24; O96 12.07 4.46 15.26; F138 11.09 6.88 15.41; H139 12.07 7.46 17.36; F140 11.74 7.02 18.12; H141 13.32 9.09 16.72"}, "run_times": ["search for the lowest product with the learned potential PET-MAD and D3(BJ), 2 runs (139 to 141 atoms): 547 to 1,367 s each on 16 vCPUs (AMD EPYC, Intel Xeon).", "search for the step's paths with the learned potential PET-MAD and D3(BJ) (141 atoms): 7,420 s on 16 vCPUs (AMD EPYC).", "starts for a second search with the learned potential PET-MAD and D3(BJ) (141 atoms): 672 s on 8 vCPUs (AMD EPYC).", "searches for saddles and their ends with a learned potential, and not DFT (141 atoms): 186 s on one shared H100.", "single points on a second search's paths with the learned potential PET-MAD and D3(BJ) (141 atoms): 216 s on 4 vCPUs (AMD EPYC).", "first guesses at the step's saddles with the learned potential PET-MAD and D3(BJ) (139 atoms): 361 s on 16 vCPUs (Intel Xeon).", "relaxations with a learned potential, and not DFT (139 atoms): 67 s on one shared H100.", "checks of the proposed structures with the learned potential PET-MAD and D3(BJ) (139 atoms): 45 s on 8 vCPUs (AMD EPYC).", "search for adsorbed complexes with the learned potential PET-MAD and D3(BJ), 2 runs (141 atoms): 983 to 1,401 s each on 16 vCPUs (AMD EPYC).", "single points of a molecule or a capped cluster in HSE06-D3(BJ), ωB97M-V, r²SCAN+rVV10, in a triple-zeta basis, in PySCF, 7 runs (2 to 16 atoms): 7 to 97 s each on 8 vCPUs (AMD EPYC).", "CCSD(T) of a molecule or a capped cluster in a triple-zeta basis, with MP2 in a quadruple-zeta one, in PySCF, 3 runs (2 to 12 atoms): 7 to 89 s each on 8 vCPUs (AMD EPYC).", "CCSD(T) of a molecule or a capped cluster in a triple-zeta basis, with MP2 in a quadruple-zeta one, in PySCF, 4 runs (14 to 16 atoms): 152 to 470 s each on 16 vCPUs (AMD EPYC)."]}